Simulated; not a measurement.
{"formula": "C9H13ClNO2P", "space_group": "P-1", "property": "effective masses", "method": {"name": "r²SCAN+rVV10 without spin–orbit coupling or phonons, as the bare bands' conductivity masses, averaged over each edge's carriers at 300 K", "program": "The DFT code and BoltzTraP2 26.3.1"}, "notes": ["A carrier's mass is the harmonic mean over directions.", "The distance to the next band is the least at one k-point, among the states within 0.1 eV of the edge.", "A density-of-states mass gives the effective density of states at 300 K, and can lie under the conductivity mass where a band isn't parabolic.", "Values are capped at 50 mₑ. A heavier mass is only rough, and the interpolation's noise can make it far too light.", "Coordinates of k are in the reciprocal axes of the conventional cell.", "The remaining notes are on the crystal's structure and ground state.", "In a crystal of molecules, the gap in r²SCAN+rVV10 was typically 35 to 45% narrower than by G₀W₀ in our tests."], "structure": {"cell": {"a": 5.991, "b": 6.738, "c": 14.091, "alpha": 99.63, "beta": 97.42, "gamma": 104.73}, "sites": [["C", "2i", 0.0089, 0.2648, 0.1031], ["C", "2i", 0.1398, 0.343, 0.6385], ["C", "2i", 0.2226, 0.5272, 0.6055], ["C", "2i", 0.3015, 0.2575, 0.6833], ["C", "2i", 0.3807, 0.4679, 0.3387], ["C", "2i", 0.3746, 0.805, 0.8459], ["C", "2i", 0.4506, 0.1783, 0.4198], ["C", "2i", 0.4589, 0.6499, 0.3041], ["C", "2i", 0.4619, 0.6234, 0.6155], ["H", "2i", 0.0465, 0.7325, 0.3701], ["H", "2i", 0.0345, 0.4339, 0.1234], ["H", "2i", 0.0721, 0.7891, 0.9745], ["H", "2i", 0.0984, 0.5985, 0.5719], ["H", "2i", 0.1787, 0.2336, 0.1145], ["H", "2i", 0.1934, 0.3928, 0.328], ["H", "2i", 0.346, 0.0528, 0.3588], ["H", "2i", 0.3382, 0.7192, 0.2666], ["H", "2i", 0.3554, 0.638, 0.8224], ["H", "2i", 0.3391, 0.1996, 0.4741], ["H", "2i", 0.4043, 0.8722, 0.547], ["H", "2i", 0.4623, 0.8568, 0.9226], ["H", "2i", 0.4827, 0.8912, 0.8016], ["P", "2i", 0.1161, 0.0605, 0.8118], ["O", "2i", 0.1164, 0.9049, 0.1904], ["O", "2i", 0.2253, 0.0694, 0.7151], ["N", "2i", 0.1414, 0.8382, 0.8348], ["Cl", "2i", 0.3612, 0.2957, 0.9131]], "relaxed_in": "r²SCAN+rVV10", "starting_structure": "a measured one from the Crystallography Open Database"}, "values": {"electron_mass_mₑ": 49, "electron_masses_by_direction_mₑ": {"at 2° from a": 33, "at 10° from c": "over 50", "at 9° from the normal to the ac plane": "over 50"}, "electron_density_of_states_mass_mₑ": 14, "effective_density_of_conduction_states_at_300_K_per_cm3": 1.3e+21, "conduction_bottom_at": "near k = (0.19, −0.06, 0.39)", "distance_to_the_next_conduction_band_eV": 0.16, "hole_mass_mₑ": 11, "hole_masses_by_direction_mₑ": {"along b": 3.8, "at 10° from c": "over 50", "at 3° from the normal to the bc plane": "over 50"}, "hole_density_of_states_mass_mₑ": 9.4, "effective_density_of_valence_states_at_300_K_per_cm3": 7.2e+20, "valence_top_at": "Γ", "distance_to_the_next_valence_band_eV": 0.1}, "ground_state": {"method": "r²SCAN+rVV10", "program": "dft", "energy_above_hull_meV_per_atom": 168, "magnetic_order": "none"}, "notes_on_the_results": {"notes": ["Electrons, whose edge lies at a point near k = (0.19, −0.06, 0.39): 33.2 mₑ at 2° from a, 53 at 10° from c and 83 at 9° from the normal to the ac plane, with a harmonic mean of 49.1. Their density-of-states mass, with all bands and valleys, is 14.0 mₑ. At the edge's own wavevector, the next band lies 0.26 eV higher. Among the states within 0.1 eV of the edge, that vertical distance falls to about 0.16 eV.", "Holes, whose edge lies at Γ: 3.76 mₑ along b, 99 at 10° from c and 130 at 3° from the normal to the bc plane, with a harmonic mean of 10.6. Their density-of-states mass, with all bands and valleys, is 9.40 mₑ. At the edge's own wavevector, the next band lies 0.29 eV lower. Among the states within 0.1 eV of the edge, that vertical distance falls to about 0.10 eV."], "on_the_method": {"known_error": "We have no test on crystals of molecules or on bands as narrow as its electrons' and holes', whose masses depend strongly on the functional, and whose real carriers often hop as small polarons."}}, "run_times": {"this_property": ["r²SCAN+rVV10 single point with band energies, 5 runs (54 atoms, 24 k-points): from 4 s (bands at 1 k-point) to 74 s (bands at 320 k-points) on 16 vCPUs, summing to 2.1 min.", "BoltzTraP2, band interpolation and Boltzmann transport (54 atoms, 8 bands, 199 irreducible k-points): 3 s on 4 vCPUs (Intel Xeon).", "Together these used 35 vCPU-minutes."]}}